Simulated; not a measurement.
{"formula": "Zr3Ru3Ge2B", "space_group": "P-62m", "property": "orbital make-up of the electronic states", "method": {"name": "r²SCAN, with Löwdin's projections of the states", "program": "our DFT code", "known_error": "In our tests on 61 crystals, our DFT code and VASP agreed within 0.05 eV on a centre and 1 point on a share nine times in ten, but another choice of orbitals often changes a share by 10 to 60% of itself, and typically moves a centre by 0.1 eV, or by 0.3 for an early metal's d and 0.7 for a metal's p."}, "notes": ["Our DFT code projects the states on free atoms' orbitals, made orthogonal by Löwdin's method, and our own script averages over energy, so counts and shares are approximate.", "A shell's centre is the mean energy of the middle 80% of its filled states, over all its element's atoms, and its marks are the means around their 10% and 90% points. Its count includes its share of the bonds, so a formally empty shell has one too.", "Energies are from the Fermi level, and states are counted down to −12 eV, or −17 for Zr 4d, Ge 4s, Ge 4p and B 2p. A shell may have gaps between its marks, so its centre is a mean and needn't be a level. Weight in a distant band can pull a mark far out, and the centre too.", "Densities of states are of both spins, and are converged to about 5%, except beside narrow peaks and in dips. Those at the Fermi level are averaged over about 0.1 eV, so beside a steep edge they take in its tail.", "The rest of the states lies in shells that aren't named, such as most elements' outer s, or in no orbital, as between the atoms. Most metals' empty p shells aren't projected on, so their neighbours' counts and shares take in part of that weight."], "structure": {"cell": {"a": 6.767, "c": 3.492}, "sites": [["Zr", "3f", 0.3867, 0, 0], ["Ru", "3g", 0.7698, 0, 0.5], ["Ge", "2d", "1/3", "2/3", 0.5], ["B", "1a", 0, 0, 0]], "relaxed_in": "r²SCAN", "starting_structure": "a calculated one, made by putting other elements into a structure from the Materials Project or the Crystallography Open Database and relaxing it with the learned potential PET-OMat"}, "values": {"filled_shells": {"Zr 4d": {"electrons_per_atom": 3.0, "centre_eV": -2.99, "lower_mark_eV": -6.8, "upper_mark_eV": -1.0}, "Ru 4d": {"electrons_per_atom": 7.3, "centre_eV": -2.9, "lower_mark_eV": -5.2, "upper_mark_eV": -1.2}, "Ge 4s": {"electrons_per_atom": 1.3, "centre_eV": -9.67, "lower_mark_eV": -10.5, "upper_mark_eV": -6.4}, "Ge 4p": {"electrons_per_atom": 3.0, "centre_eV": -3.54, "lower_mark_eV": -5.5, "upper_mark_eV": -1.4}, "B 2p": {"electrons_per_atom": 2.5, "centre_eV": -4.04, "lower_mark_eV": -5.7, "upper_mark_eV": -1.6}}, "states_at_the_fermi_level_per_eV_per_atom": 0.35, "mean_states_per_eV_per_atom_in_ranges_from_the_fermi_level": {"−1.5 to 0 eV": 0.49, "−0.3 to 0 eV": 0.27, "0 to 0.3 eV": 0.35, "0 to 1.5 eV": 0.57}, "shares_at_the_fermi_level_percent": {"Ru 4d": 62, "Zr 4d": 25, "Ge 4p": 4, "B 2p": 3, "Ge 4s": 1, "the rest": 6}, "states_at_the_fermi_level_per_eV_per_atom_of_its_element": {"Zr 4d": 0.26, "Ru 4d": 0.65, "Ge 4s": 0.013, "Ge 4p": 0.057, "B 2p": 0.099}}, "ground_state": {"method": "r²SCAN", "program": "our DFT code", "energy_above_hull_meV_per_atom": 13, "magnetic_order": "none"}, "repeats": [{"of": "the analysis of the shells", "report": ["Our own script projected VASP's r²SCAN states of our DFT code's structure on free atoms' orbitals, made orthogonal by Löwdin's method, so counts and shares are approximate.", "Filled states per atom, of the shells that this analysis covers, with their centre, and in brackets their mean energies around the 10% and the 90% mark: Zr 4d, 3.0 electrons at −3.00 eV (−6.92 to −1.01); Ru 4d, 7.2 electrons at −2.90 eV (−5.16 to −1.17); Ge 4s, 1.3 electrons at −9.66 eV (−10.52 to −6.24); Ge 4p, 3.0 electrons at −3.55 eV (−5.53 to −1.42); B 2p, 2.5 electrons at −4.06 eV (−5.70 to −1.61).", "Energies are from the Fermi level, and states are counted down to −12 eV, or −17 for Zr 4d, Ge 4s, Ge 4p and B 2p. A shell may have gaps between its marks, and a little weight in a distant band can pull either one far out."]}, {"of": "the analysis of the Fermi level", "report": ["Our own script projected VASP's r²SCAN states of our DFT code's structure on free atoms' orbitals, made orthogonal by Löwdin's method, so counts and shares are approximate.", "States at the Fermi level, per eV and per atom of each element: Zr 4d 0.265, Ru 4d 0.680, Ge 4s 0.014, Ge 4p 0.059 and B 2p 0.102. So the states there are 24% Zr 4d, 62% Ru 4d, 1% Ge 4s, 4% Ge 4p, 3% B 2p and 6% in other orbitals.", "All the states, of both spins, per eV and atom: 0.365 at the Fermi level. Below it they average 0.268 over 0.3 eV and 0.490 over 1.5 eV, and above it 0.352 and 0.566.", "Within 1.5 eV of the Fermi level, and averaged over about 0.1 eV, that density is highest (1.26) at +0.85 eV, and stays above half of that from +0.68 to +1.03 eV. It is lowest (0.15) at −0.30 eV."]}], "notes_on_the_results": {"notes": ["Within 1.5 eV of the Fermi level the density of states, per eV and atom and averaged over about 0.1 eV, is highest (1.27) at +0.85 eV. It stays above half of that from +0.68 to +1.03 eV. Within 1.5 eV of the Fermi level it is lowest (0.16) at −0.30 eV."]}, "run_times": {"this_property": ["Our DFT code, r²SCAN single point with density of states (9 atoms, 360 k-points, 2,299-point k-mesh for the density of states): 69 s on 4 vCPUs (AMD EPYC)."]}}